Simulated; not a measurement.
{"formula": "La7Fe2Zn", "space_group": "P4/mbm", "property": "relaxed structure and formation energy", "method": {"name": "r²SCAN", "program": "dft", "known_error": "On magnetic metals in our tests, it missed measured formation enthalpies by 0.08 eV per atom and volumes by 2% on average. Its competing phases and elements may have used any of our builds. Put on one zero, their energies agreed within 0.13 meV per atom in nine of ten, but about one magnetic run in fifty ended in another state."}, "notes": ["The hull is built from a list of measured and predicted phases of these elements, in the same method. Most of those were relaxed by a learned potential and then loosely by DFT, which in a few left the potential's cell as it was.", "In our tests the cohesive energies of 22 transition metals missed by 0.4 eV per atom on average, and a compound carries its elements' errors in proportion.", "The states at the Fermi level are averaged over about 0.1 eV.", "A label such as La1 counts that element's sites, in the structure's order.", "Our list of phases has no other structure of this formula, so none was compared.", "r²SCAN puts the magnetic metals Cr, Fe and Co too low in energy beside many of their compounds, so one that has been made can seem unstable, most of all where that element is among its competing phases. In our tests, the formation energies of CoSb, Co₂P, Zr₂Co, HfCo₂, FeGe, FeSi and Cr₃Si lay about 0.1 to 0.2 eV per atom above measured ones, but those of Pt's alloys with Cr or Fe (CrPt₃, FePt, FePt₃ and Fe₃Pt) lay about as far below.", "r²SCAN can give a metal moments that are too large, or that the real one lacks, and can choose the wrong order."], "caution": "Some of these results are doubtful; see the notes after them.", "values": {"formation_energy_eV_per_atom": 0.059, "energy_above_hull_meV_per_atom": 132, "cohesive_energy_eV_per_atom": 3.77, "band_gap_eV": 0.0, "states_at_fermi_level_per_eV_per_atom": 0.83, "unenhanced_sommerfeld_coefficient_mJ_per_K2_per_mol_of_atoms": 1.95, "density_g_per_cm3": 6.24, "volume_Å3_per_atom": 30.57, "magnetic_order": "antiferromagnetic", "kind_of_order_is_decided_in_this_method": true, "net_moment_μB_per_formula_unit": 0.0, "dimensions_of_bonding": 3, "is_polar": false, "nearest_neighbours_Å": {"La–Fe": 2.95, "La–Zn": 3.32}, "neighbours": {"La1": "4 Fe at 3.06 Å and 10 La (4 at 3.77, 4 at 3.79 and 2 at 3.89 Å)", "La2": "3 Fe (1 at 3.25 and 2 at 4.02 Å) and 12 La (4 at 3.76, 2 at 3.79 and 6 at 3.89 Å)", "La3": "2 Fe at 2.95 Å (82° apart), 2 Zn at 3.32 Å and 9 La at 3.76 to 3.89 Å", "Fe": "9 La (7 at 2.95 to 3.25 and 2 at 4.02 Å) and 2 Fe at 3.89 Å", "Zn": "8 La at 3.32 Å [cube]"}, "shortest_distances_of_other_pairs_Å": {"Zn–Zn": 3.89}, "lowest_mixture_of_other_formulas": [{"formula": "La", "share_of_atoms": 0.5}, {"formula": "La2Zn", "space_group": "I4/mmm", "share_of_atoms": 0.3, "formation_energy_eV_per_atom": -0.242, "structure_is_by_analogy": true}, {"formula": "Fe", "share_of_atoms": 0.2}], "energy_above_that_mixture_meV_per_atom": 132}, "structure": {"cell": {"a": 12.541, "c": 3.888}, "sites": [["La", "2c", 0, 0.5, 0.5], ["La", "4g", 0.1836, 0.6836, 0], ["La", "8j", 0.0607, 0.2056, 0.5], ["Fe", "4g", 0.3669, 0.8669, 0], ["Zn", "2a", 0, 0, 0]], "relaxed_in": "r²SCAN", "before_relaxation": {"source": "a guess, made by putting other elements into another crystal's structure, and relaxing or resizing it with learned potentials", "space_group": "P4/mbm", "cell": {"a": 12.483, "c": 3.882}, "sites": [["La", "2c", 0, 0.5, 0.5], ["La", "4g", 0.1817, 0.6817, 0], ["La", "8j", 0.063, 0.201, 0.5], ["Fe", "4g", 0.3714, 0.8714, 0], ["Zn", "2a", 0, 0, 0]]}}, "notes_on_the_results": {"notes": ["DFT reaches this structure both by itself and after a learned potential has taken the relaxation's first steps. No distortion of lower symmetry was looked for, except any that an order of spins or orbitals brings, so the crystal may be unstable against one.", "The formation energy is relative to double hcp La, ferromagnetic bcc Fe and hcp Zn.", "The relaxed crystal is itself among the listed phases, one built by analogy with a form of La₇Ni₂Zn.", "In its magnetic order, a distortion shifts atoms by up to 0.04 Å, which is averaged out in the structure that is given."]}, "run_times": {"relaxation_and_ground_state": ["The learned potential PET-OMat, first guess at the structure, which DFT may not use (20 atoms): 15 s on 4 vCPUs (Intel Xeon).", "r²SCAN single point, 3 runs (20 atoms): from 32 s (80 k-points, light settings) to 77 s (16 k-points, spin-polarised) on 4 vCPUs (Intel Xeon), summing to 2.6 min.", "r²SCAN single point, 17 runs (spin-polarised): from 33 s (20 atoms, 80 k-points, light settings) to 3.9 min (20 atoms, 144 k-points) on 16 vCPUs (Intel Xeon), summing to 24 min.", "r²SCAN relaxation, 5 runs (20 atoms, spin-polarised): from 93 s (90 k-points, 5 steps) to 6.2 min (90 k-points, 6 steps) on 16 vCPUs (Intel Xeon), summing to 16 min.", "r²SCAN single point with band energies (20 atoms, 144 k-points, bands at 94 k-points, spin-polarised): 7.8 min on 16 vCPUs (Intel Xeon).", "Together these used 13 vCPU-hours."]}}